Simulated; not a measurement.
{"title": "Cl* + H* → HCl(g), at two bonded surface atoms (In–Cl and N–H) on InN(11-20)", "sort": "recombinative desorption", "process": "epitaxy on InN from the vapour, or its doping, pretreatment or contamination", "equation": "Cl* + H* → HCl(g)", "surface": "InN(11-20): the unreconstructed a-plane. It is clean but for the reacting site. The site is two bonded surface atoms (In and N), of which the first bears Cl and the second H. In the equation, * marks a group on the surface.", "series": [{"series": "recombinative desorption, as the crystal changes (reaction: Cl* + H* → HCl(g); face: (11-20); cover of the other sites: none; site: two bonded surface atoms)", "what_changes": "the crystal", "here": "InN, at two bonded surface atoms (In–Cl and N–H)"}, {"series": "recombinative desorption, as the reaction changes (crystal: InN; face: (11-20); cover of the other sites: none; site: two bonded surface atoms)", "what_changes": "the reaction", "here": "Cl* + H* → HCl(g), at two bonded surface atoms (In–Cl and N–H)"}, {"series": "recombinative desorption, as the face changes (reaction: Cl* + H* → HCl(g); crystal: InN; cover of the other sites: none; at two bonded surface atoms (In–Cl and N–H))", "what_changes": "the face", "here": "(11-20)"}], "method": {"slab": "The slab has 5 atomic layers, and was built at the bulk's r²SCAN+rVV10 lattice constants. Its lowest layer is held, as is the underside's ending of H. The top's reconstruction and cover were chosen, and weren't tested against others. For this record DFT relaxed all but the 32 held atoms of the slab's 98 (In₄₀N₄₀H₁₇Cl), in a periodic cell of 12.25 by 11.41 Å at 90° (1.40 nm²) that is 25 Å high.", "dft": "Plane-wave PAW DFT in our DFT code, with a cutoff of 510 eV (around which the plane waves fade out), a 2×2 mesh of k-points shifted from Γ by 0.5 and 0.5 of a step, Gaussian smearing of 0.02 eV and a dipole correction. Each gas is one molecule in a box, at the same cutoff. Structures were converged on r²SCAN+rVV10's own forces, to 0.03 eV/Å unless a doubt says otherwise, by our optimiser, in which a learned potential only chooses the next point. Each energy is then a single point with a search for lower electronic states, magnetic ones included. The values in HSE06-D3(BJ), rev-vdW-DF2, RPBE and ωB97M-V are such single points on r²SCAN+rVV10's structures, and not those methods' own minima or saddles. RPBE has no dispersion term, so can put a state that dispersion binds, as it does a large adsorbed molecule, far too high. The values on a finer k-mesh are single points on the same structures. VASP 6.6.1 repeated r²SCAN+rVV10's single points, with its own PAW datasets and a cutoff of 600 eV.", "search": "Paths were searched with the potential PET-MAD (PET-MAD-S 1.6, learned from r²SCAN without spin), with D3(BJ) added. From 1 choice of reacting atoms it relaxed 95 poses with the bonds half made, tried to climb from 3 of them to saddles, and drove the bonds from 10 other starts, and found 9 paths, repeats included. One of the lowest paths was then tried in DFT. A lower path, or another reaction altogether, may exist.", "zero_point_terms": "They are harmonic, from the vibrations of 8 atoms at and around the reacting bonds, with all the others held. Each is for r²SCAN+rVV10's own states, and needn't suit a method whose value is between others.", "warnings": "The optimiser's points go through the program's interface for dynamics, which can warn of a trajectory's energy whenever the search jumps to an unrelated structure. A real change of electronic state at a given structure shows against its single point, and is then listed as a doubt."}, "known_errors": ["This sort of step missed our check against measurements. Against 6 measured barriers to the desorption of H₂ from Si, Ge and diamond, and of HCl and HBr from Ge, with zero-point terms added and the lowest of our mechanisms for each, r²SCAN+rVV10 was off by 0.33 eV on average (15% of their mean size), and too high in 4. On the same structures the error was 0.34 eV (15%) in HSE06-D3(BJ), 0.43 eV (19%) in rev-vdW-DF2, 0.49 eV (21%) in RPBE. Of 8 differences over 0.3 eV between those cases, r²SCAN+rVV10 had the right sign in 8, and was off by 0.63 eV (39%) on average. Most of the references rest on desorption peaks with an assumed prefactor, and are uncertain by about 15%. The largest misses, on diamond, are each for one mechanism. ", "In 94 random steps of this kind, a second search with two to four times the tries found a path more than 0.1 eV lower, or one with no barrier, in 6, where barriers averaged 1.0 eV. Six slower ones hadn't ended, and neither search can find a mechanism that wasn't among its routes.", "On our structures, mostly of non-metals, VASP's single points repeated 133 of r²SCAN+rVV10's barriers to 0.008 eV on average (1% of their mean size), and 159 reaction energies to 0.012 eV (1%). A finer k-mesh moved such values by under 0.01 eV on average (under 1%), and by 0.17 eV at most.", "Energies are electronic ones, extrapolated to no smearing, with no zero-point, thermal or entropy terms and no spin–orbit coupling. They hold for this slab and coverage, and the slab's size wasn't varied for this case."], "reacting_bonds": {"site_and_mechanism": "the two groups join and leave", "bonds_to_form": ["Cl98–H97"], "bonds_to_break": ["N7–H97"], "bonds_free_to_break_or_stay": ["In10–Cl98"]}, "outcome": "No saddle was found. The atoms were dragged into the product's bonding, and fell out of it when they were let go. So as far as it was followed, the step needs only the rise to the products apart. The rest of the way to the gas wasn't calculated.", "values": [{"quantity": "rise with no saddle", "definition": "The energy of the products apart less that of the surface before the step. r²SCAN+rVV10 found no saddle on the way. The other methods didn't test for one.", "eV": {"r²SCAN+rVV10": 2.7, "HSE06-D3(BJ)": 2.79, "rev-vdW-DF2": 2.41, "RPBE": 2.07, "ωB97M-V": 2.81, "r²SCAN+rVV10 on a finer k-mesh": 2.7, "r²SCAN+rVV10 in VASP": 2.69}, "agreement": "The slab's 4 methods with dispersion span 0.40 eV, or 15% of r²SCAN+rVV10's value.", "zero_point_term_to_add_eV": {"r²SCAN+rVV10": -0.15}}, {"quantity": "reaction energy", "definition": "The energy of the products apart less that of the surface before the step. It's negative where the step releases energy. The surface after is the lowest of 2 relaxed forms.", "eV": {"r²SCAN+rVV10": 2.7, "HSE06-D3(BJ)": 2.79, "rev-vdW-DF2": 2.41, "RPBE": 2.07, "ωB97M-V": 2.81, "r²SCAN+rVV10 on a finer k-mesh": 2.7, "r²SCAN+rVV10 in VASP": 2.69}, "agreement": "The slab's 4 methods with dispersion agree on the sign, and span 0.40 eV, or 15% of r²SCAN+rVV10's value. RPBE, without dispersion, has the same sign as r²SCAN+rVV10.", "zero_point_term_to_add_eV": {"r²SCAN+rVV10": -0.15}}], "states": {"about": "All of these are r²SCAN+rVV10's, unless a key names another method. An atom's number is its place in the cell, and a bonded neighbour is any atom within about 1.3 times the sum of the covalent radii, which at a saddle can be a mere contact. Energies count from the surface before the step, with any arriving gas far away. Stiff vibrations are the harmonic ones above 1300 cm⁻¹, of the atoms around the reacting bonds alone. A slab's gap and edges are those of the whole thin slab at its k-points, surface states and underside included, so they aren't the material's own. Those points omit Γ, so they can overstate even the slab's gap, and serve only to compare states. Where a molecule has no bound empty level, its LUMO is a state of its box. The dipole is the whole cell's, and is positive where its positive end is on top.", "in_order": [{"state": "the surface before the step", "is": "a minimum", "energy_eV": 0.0, "lengths_Å": {"Cl98–H97": 3.6, "N7–H97": 1.02, "In10–Cl98": 2.37}, "stiff_vibrations_per_cm": [3438], "bonded_neighbours_Å": {"N7": "H97 1.02, In5 2.12, In25 2.17, In10 2.23", "In10": "N12 2.08, N24 2.18, N7 2.23, Cl98 2.37", "H97": "N7 1.02", "Cl98": "In10 2.37"}, "bader_charges_e": {"N7": -1.4, "In10": 1.6, "H97": 0.35, "Cl98": -0.65}, "gap_eV": {"r²SCAN+rVV10": 1.39, "HSE06-D3(BJ)": 2.05}, "band_edges_from_the_vacuum_eV": {"r²SCAN+rVV10": {"highest_filled": -5.85, "lowest_empty": -4.46}, "HSE06-D3(BJ)": {"highest_filled": -6.24, "lowest_empty": -4.19}}, "dipole_e_Å": 0.07}, {"state": "the path's start", "is": "a minimum", "energy_eV": 0.0, "lengths_Å": {"Cl98–H97": 3.6, "N7–H97": 1.02, "In10–Cl98": 2.37}}, {"state": "the path's end", "is": "no minimum, but the point to which the atoms were dragged", "energy_eV": 2.5, "lengths_Å": {"Cl98–H97": 1.28, "N7–H97": 2.87, "In10–Cl98": 4.12}}, {"state": "the surface after the step", "is": "a minimum", "bonded_neighbours_Å": {"N7": "In5 2.06, In10 2.08, In25 2.14", "In10": "N12 2.06, N7 2.08, N24 2.14"}, "bader_charges_e": {"N7": -1.43, "In10": 1.43}, "gap_eV": {"r²SCAN+rVV10": 1.49, "HSE06-D3(BJ)": 2.12}, "band_edges_from_the_vacuum_eV": {"r²SCAN+rVV10": {"highest_filled": -5.56, "lowest_empty": -4.07}, "HSE06-D3(BJ)": {"highest_filled": -5.89, "lowest_empty": -3.77}}, "dipole_e_Å": 0.4}, {"state": "the leaving gas", "is": "a molecule of HCl", "lengths_Å": {"Cl98–H97": 1.28}, "stiff_vibrations_per_cm": [2970], "bonded_neighbours_Å": {"H97": "Cl98 1.28", "Cl98": "H97 1.28"}, "bader_charges_e": {"H97": 0.29, "Cl98": -0.29}, "homo_lumo_gap_eV": {"r²SCAN+rVV10": 7.77, "HSE06-D3(BJ)": 8.29}}]}, "structures": {"about": "Positions in Å of the reacting groups and the atoms that hold them, with the vacuum along +z. The slab is periodic in its plane, so two bonded atoms may be printed a cell apart. The minima and saddles are r²SCAN+rVV10's.", "the path's start": "In5 5.32 2.93 14.33; N7 5.14 5.04 14.47; In10 7.22 5.83 14.62; N12 7.17 7.91 14.52; N24 8.13 5.06 12.81; In25 4.06 5.77 12.72; H97 4.66 5.31 15.33; Cl98 7.98 4.87 16.65", "the surface after the step": "In5 5.29 3.02 14.33; N7 5.07 5.06 14.55; In10 6.97 5.88 14.33; N12 7.19 7.92 14.55; N24 8.16 5.05 12.76; In25 4.07 5.74 12.79"}, "run_times": ["relaxations with the learned potential PET-MAD and D3(BJ) (98 atoms): 24 s on 8 vCPUs (AMD EPYC).", "search for the step's paths with the learned potential PET-MAD and D3(BJ) (98 atoms): 554 s on 16 vCPUs (AMD EPYC).", "r²SCAN+rVV10 relaxation in our DFT code, with the learned potential PET-MAD choosing the steps, 3 runs (96 to 98 atoms): 101 to 154 s each on 16 vCPUs (Intel Xeon, Intel Xeon 6975P-C).", "r²SCAN+rVV10 single point in our DFT code, with a search for lower electronic states, 7 runs (96 to 98 atoms): 111 to 411 s each on 16 vCPUs (AMD EPYC, AMD EPYC 9755, Intel Xeon 6975P-C).", "r²SCAN+rVV10 search for saddles and their ends in our DFT code, with the learned potential PET-MAD choosing the steps (98 atoms): 2,853 s on 16 vCPUs (Intel Xeon).", "r²SCAN+rVV10 relaxation of a molecule in our DFT code, with the learned potential PET-MAD choosing the steps (2 atoms): 35 s on 8 vCPUs (Intel Xeon).", "r²SCAN+rVV10 single point of a molecule in our DFT code, with a search for lower electronic states, 2 runs (2 atoms): 23 to 25 s each on 8 vCPUs (AMD EPYC 9755).", "rev-vdW-DF2 single point of a molecule in our DFT code, with a search for lower electronic states (2 atoms): 19 s on 8 vCPUs (AMD EPYC 9755).", "RPBE single point of a molecule in our DFT code, with a search for lower electronic states (2 atoms): 17 s on 8 vCPUs (Intel Xeon).", "HSE06-D3(BJ) single point of a molecule in our DFT code, with a search for lower electronic states (2 atoms): 30 s on 8 vCPUs (Intel Xeon).", "ωB97M-V single point of a molecule in our DFT code, with a search for lower electronic states (2 atoms): 40 s on 8 vCPUs (AMD EPYC 9755).", "rev-vdW-DF2 single point in our DFT code, with a search for lower electronic states, 2 runs (96 to 98 atoms): 89 to 134 s each on 16 vCPUs (AMD EPYC, AMD EPYC 9755).", "RPBE single point in our DFT code, with a search for lower electronic states, 2 runs (96 to 98 atoms): 90 to 149 s each on 16 vCPUs (AMD EPYC, AMD EPYC 9755).", "HSE06-D3(BJ) single point in our DFT code, with a search for lower electronic states, 2 runs (96 to 98 atoms): 22 s each on one H100.", "ωB97M-V single point in our DFT code, with a search for lower electronic states, 2 runs (96 to 98 atoms): 57 to 58 s each on one H100.", "r²SCAN+rVV10 single point in our DFT code, with a search for lower electronic states (98 atoms): 196 s on 32 vCPUs (AMD EPYC).", "r²SCAN+rVV10 force constants by finite differences in our DFT code, 2 runs (96 to 98 atoms): 627 to 880 s each on 16 vCPUs (AMD EPYC, Intel Xeon).", "r²SCAN+rVV10 force constants by finite differences in our DFT code (2 atoms): 62 s on 8 vCPUs (Intel Xeon)."]}